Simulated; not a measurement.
{"formula": "Ag5SbS6", "space_group": "C2/m", "property": "Mössbauer parameters", "of": {"nucleus": "121Sb"}, "method": {"name": "r²SCAN", "program": "dft", "known_error": "In our tests its isomer shifts missed 16 measured ones by 0.5 mm/s on average, and its quadrupole couplings missed 83 measured ones of various elements, three of them Sb's, by 10% in the median."}, "notes": ["The parameters are for atoms at rest. Velocities are for the γ ray of 37.13 keV. The coupling is eQVzz, for the ground level's tabulated quadrupole moment Q of −543 mb (Stone, IAEA, INDC(NDS)-0833, 2021).", "The isomer shift is against InSb, from the density at the nucleus by a straight line that is fitted to the measured shifts of 16 sites. In our tests that line put InSb itself at +0.47 mm/s, and not at zero. How well it ranks similar crystals hasn't been tested.", "Spin–orbit coupling is left out, which can move the gradients at and beside Sb. In our tests it moved some heavy elements' by next to nothing, and Bi's in Bi₂Se₃ by over half."], "values": {"sites": {"Sb": {"isomer_shift_mm_per_s": 0.52, "quadrupole_coupling_mm_per_s": -0.65, "Vzz_1e21_V_per_m2": 1.48, "asymmetry": 0.71, "Vzz_axis": "at 76° to its shortest bond (to S)"}}}, "structure": {"cell": {"a": 6.713, "b": 11.252, "c": 6.615, "beta": 111.4}, "sites": [["Ag", "2a", 0, 0, 0], ["Ag", "4g", 0, 0.3451, 0], ["Ag", "4h", 0, 0.1724, 0.5], ["Sb", "2d", 0, 0.5, 0.5], ["S", "4i", 0.2422, 0, 0.7059], ["S", "8j", 0.2201, 0.3412, 0.7596]], "relaxed_in": "r²SCAN", "starting_structure": "a calculated one from the Alexandria database"}, "ground_state": {"method": "r²SCAN", "program": "dft", "energy_above_hull_meV_per_atom": 38, "magnetic_order": "none"}, "notes_on_the_results": {"notes": ["By Löwdin's projections, Sb's valence shell holds 1.49 s and 2.44 p electrons, of which the p orbital along the axis of Vzz holds 0.81 electrons, and the two across it 0.81 each on average. These counts move charge from anions to cations, so they compare only between sites with like neighbours, and to about 0.03 electron. In our tests an imbalance of under 0.2 electron followed the gradient poorly. In a few test crystals an s electron was worth about −19 mm/s of shift, and a p electron +1."]}, "run_times": {"this_property": ["r²SCAN single point with electric field gradients, 2 runs (12 atoms): 11 s (448 k-points) and 41 s (768 k-points) on 16 vCPUs.", "r²SCAN single point (12 atoms, 448 k-points): 25 s on 16 vCPUs (Intel Xeon).", "Together these used 21 vCPU-minutes."]}}